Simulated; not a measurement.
{"subject": "Diffusion of one Bi adatom on Ir(100)", "series": ["Adatoms on Ir(100), in which the adatom changes", "Bi adatoms on metals' fcc (100) faces, in which the substrate's metal changes"], "substrate": "The cell has Ir₈₀ and one adatom, in 10.84 × 10.84 Å at 90°, and is 23.2 Å high. It was cut from the fcc crystal (a = 3.834 Å in r²SCAN+rVV10), with close-packed rows along x, and its lowest 32 atoms are held. The clean slab was relaxed in each semilocal method, also from one random shake, which found nothing lower by over 0.02 eV. No other reconstruction was tried, whatever the real face does.", "method": {"r²SCAN+rVV10": "Plane-wave PAW in the DFT code, with a cutoff of 570 eV (the middle of a smooth one), 3 × 3 k-points centred on Γ, Gaussian smearing of 0.15 eV extrapolated to zero, and a dipole correction. Sites and saddles were run without spin, unless a test of each found a lower magnetic state. Each site and saddle is converged to 0.03 eV/Å on DFT's own forces, and each saddle's DFT curvature along its path is negative or nearly zero, unless a doubt says otherwise. Forces had an SCF tolerance of 1e-6 eV an atom, which is looser than the default. Each energy had the default, and the program's search for lower electronic states.", "PBEsol": "Converged in the same way at its own lattice constant (-0.1%), with a cutoff of 420 eV. Its points began at r²SCAN+rVV10's, and it had no search of its own for other sites or paths.", "RPBE": "Converged in the same way at its own lattice constant (+1.4%), with a cutoff of 420 eV. Its points began at r²SCAN+rVV10's, and it had no search of its own for other sites or paths.", "search": "The learned potential PET-MAD-S v1.6.0 and then PET-OMAD-S v1.0.0, corrected to this case's 10 r²SCAN+rVV10 points, proposed the structures. From 5 unlike places it found 1 site and traced 1 path between sites, and 2 exchanges with one surface atom, of which DFT followed the lowest if it came within about 0.6 eV of the hops. Every energy here is DFT's, but which sites a saddle joins, and the stability of each point in other directions, rest on that corrected potential. An exchange that DFT didn't follow can still end far below the adatom's lowest site.", "left_out": "The energies have no zero-point or thermal part, and no spin–orbit coupling. The cell is neutral, and the surface has no defects but those named."}, "known_errors": ["Against 87 measured barriers on flat faces, mostly of metals, r²SCAN+rVV10's median error is 26% (0.08 eV), more often too high than too low, which misses our mark of 20%. Between cases that share an adatom or a substrate and differ by over 0.1 eV, it has the right order in 169 of 186 pairs, with a mean error of 47% of the mean difference. The measurements have errors too, and those of different laboratories sometimes differ severalfold. On the 67 that all three have, the median errors are 25% in r²SCAN+rVV10, 26% in PBEsol and 19% in RPBE.", "Against 26 measured adsorption energies of metal atoms, nearly all on metals, r²SCAN+rVV10's median error is 26% (0.53 eV; always guessing the measured median gives 15%), and it binds too strongly in 21. That misses our mark of 10%.", "A harder search from other starts, begun on another potential, was made for 24 random cases of this sort. It changed none of 31 barriers by over 0.03 eV, and 2 more had a value in only one of the searches. Rearranged structures are only met by chance, and it met one over 0.1 eV below the usual search's lowest in 1 of those cases. In one its lowest site was 1.6 eV (20%) higher.", "In 15 random cases on flat metals, two more layers with a finer k-mesh and more vacuum changed barriers by a mean of 0.01 eV (2% of their mean size) and at most 0.03 eV, and adsorption energies by a mean of 0.04 eV (1% or less of their mean size) and at most 0.14 eV. In 1 case the larger cell gave no barrier. In one more the two cells' lowest sites were unlike structures, 2.8 eV apart.", "In 11 random cases on flat metals, a wider cell changed barriers by a mean of 0.01 eV (3% of their mean size) and at most 0.07 eV, and adsorption energies by a mean of 0.04 eV (1% of their mean size) and at most 0.11 eV. In one more the two cells' lowest sites were unlike structures, 1.1 eV apart."], "meanings": "An adsorption energy is from the clean slab and the free atom, and is negative where the atom binds. A barrier for hopping is the highest saddle on the lowest route that was found from the adatom's lowest site to a copy of it, less that site's energy. A structure counts as rearranged, and not as a site, if an atom of the slab has left its place, or if the adatom lies over 2 Å below where it would touch the slab from above (by covalent radii).", "energies_eV": {"barrier for hopping, in the easiest direction": {"r²SCAN+rVV10": 0.979, "PBEsol": 0.966, "RPBE": 0.863}, "adsorption energy": {"r²SCAN+rVV10": -5.481, "PBEsol": -5.659, "RPBE": -4.593}}, "agreement_between_methods": ["The barrier for hopping spans 0.116 eV among these 3 methods, or 12% of their mean size.", "The adsorption energy spans 1.066 eV among these 3 methods, or 20% of their mean size.", "They agree on the sign of each energy that more than one of them gives."], "rates_per_second": {"about": "At 25, 100, 250 and 400 °C, for crossing one copy of that saddle from the site that its barrier counts from, by transition-state theory with no tunnelling or recrossing. Every method takes r²SCAN+rVV10's prefactors, which treat the adatom alone, on a held slab, as a quantum harmonic oscillator. The prefactors haven't been checked against measurements, and an error of 0.1 eV in a barrier changes a rate 49-fold at 25 °C and 5.6-fold at 400 °C.", "hopping, in the easiest direction": {"prefactor": "1.8e12, 1.8e12, 1.8e12, 1.8e12 (from vibrations of 2.1, 2.1 and 3.9 THz at the site, and 2.2 and 4.4 THz across the saddle)", "r²SCAN+rVV10": "5.0e-5, 1.1e-1, 6.6e2, 8.3e4", "PBEsol": "8.3e-5, 1.6e-1, 8.8e2, 1.0e5", "RPBE": "4.6e-3, 3.9e0, 8.6e3, 6.1e5", "fastest_over_slowest": "91, 37, 13, 7.4"}}, "routes_in_r²SCAN+rVV10": {"barrier for hopping, in the easiest direction": "Routes of this height span the whole plane. On the corrected potential one of them has 1 move, of 2.7 Å, and advances by (0.0, 2.7) Å."}, "sites_and_saddles_in_r²SCAN+rVV10": {"lowest site": {"place": "a fourfold hollow", "nearest_neighbours_A": "1 Ir at 2.78, 3 Ir at 2.79", "height_over_the_clean_slab's_outermost_atom_A": 2.02, "most_displaced_atom_of_the_slab": "Ir, by 0.04 Å", "adatom's_Bader_charge_e": 0.59, "adatom's_Hirshfeld_moment_muB": 0.0, "change_in_the_work_function_eV": -0.5, "atoms_around_the_adatom_A": "Bi 0.00 0.00 0.00; Ir 1.37 1.37 -1.99; Ir 1.37 -1.38 -1.99; Ir -1.38 1.37 -1.99; Ir -1.38 -1.38 -1.99; Ir 0.00 0.00 -3.82"}, "saddle of the hop": {"energy_over_the_lowest_site_eV": 0.979, "place": "a bridge", "nearest_neighbours_A": "2 Ir at 2.62", "height_over_the_clean_slab's_outermost_atom_A": 2.23, "most_displaced_atom_of_the_slab": "Ir, by 0.04 Å", "adatom's_Bader_charge_e": 0.62, "adatom's_Hirshfeld_moment_muB": 0.0, "change_in_the_work_function_eV": -0.63, "adatom's_rough_share_of_the_motion_along_the_path": 0.97, "atoms_around_the_adatom_A": "Bi 0.00 0.00 0.00; Ir 1.39 0.00 -2.22; Ir -1.39 0.00 -2.22; Ir 1.36 2.72 -2.22; Ir 1.36 -2.72 -2.22; Ir -1.36 2.72 -2.22; Ir -1.36 -2.72 -2.22"}}, "clean_surface": {"work_function_eV": {"r²SCAN+rVV10": 5.73, "PBEsol": 5.68, "RPBE": 5.4}, "top_layer's_d_band_centre_from_the_Fermi_level_eV": {"r²SCAN+rVV10": {"Ir": -2.19}}}, "free_atom": {"moment_muB": {"r²SCAN+rVV10": 3.0, "PBEsol": 3.0, "RPBE": 3.0}}, "run_times": ["r²SCAN+rVV10 relaxation of a bulk metal in the DFT code (1 atoms): 12 s on 8 vCPUs (AMD EPYC).", "r²SCAN+rVV10 relaxation of a clean slab (80 atoms): 676 s on 16 vCPUs (AMD EPYC).", "search for sites and paths on the learned potential PET-MAD-S v1.6.0 (81 atoms): 126 s on 8 vCPUs (AMD EPYC).", "r²SCAN+rVV10 single points that steer the search in the DFT code, 2 runs (81 atoms): 11 to 19 s each on one H100.", "search for sites and paths on the learned potential PET-OMAD-S v1.0.0, corrected to the DFT points so far, 2 runs (81 atoms): 123 to 327 s each on 8 vCPUs (AMD EPYC, Intel Xeon).", "r²SCAN+rVV10 points that settle a minimum, and its search for lower states, in the DFT code (81 atoms): 49 s on one H100.", "r²SCAN+rVV10 points that settle a saddle, and its search for lower states, in the DFT code (81 atoms): 62 s on one H100.", "r²SCAN+rVV10 single point of a clean slab, with the search for lower states, in the DFT code (80 atoms): 773 s on 16 vCPUs (AMD EPYC).", "r²SCAN+rVV10 states of a free atom in the DFT code (1 atoms): 66 s on 8 vCPUs (AMD EPYC).", "r²SCAN+rVV10 single points for the adatom's vibrations in the DFT code, 2 runs (81 atoms): 32 to 37 s each on one H100.", "PBEsol relaxation of a bulk metal in the DFT code (1 atoms): 8 s on 8 vCPUs (AMD EPYC).", "PBEsol relaxation of a clean slab, 2 runs (80 atoms): 42 to 250 s each on 16 vCPUs (AMD EPYC).", "PBEsol single point of a clean slab, with the search for lower states, in the DFT code (80 atoms): 277 s on 16 vCPUs (AMD EPYC).", "PBEsol states of a free atom in the DFT code (1 atoms): 13 s on 8 vCPUs (AMD EPYC).", "PBEsol points that settle a minimum, and its search for lower states, in the DFT code (81 atoms): 28 s on one H100.", "PBEsol points that settle a saddle, and its search for lower states, in the DFT code (81 atoms): 39 s on one H100.", "RPBE relaxation of a bulk metal in the DFT code (1 atoms): 9 s on 8 vCPUs (AMD EPYC).", "RPBE relaxation of a clean slab, 2 runs (80 atoms): 30 to 284 s each on 16 vCPUs (AMD EPYC).", "RPBE single point of a clean slab, with the search for lower states, in the DFT code (80 atoms): 300 s on 16 vCPUs (AMD EPYC).", "RPBE states of a free atom in the DFT code (1 atoms): 14 s on 8 vCPUs (AMD EPYC).", "RPBE points that settle a minimum, and its search for lower states, in the DFT code (81 atoms): 35 s on one H100.", "RPBE points that settle a saddle, and its search for lower states, in the DFT code (81 atoms): 32 s on one H100."]}